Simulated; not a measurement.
{"fragment": "CH3N(CH3)CHCH(CH3)O", "formula": "C5H11NO", "face": "NiSi(111)", "about": "Part of a network of reactions for the thermal atomic layer deposition of NiSi on itself. The slab was cut from the crystal at rev-vdW-DF2's lattice (a = 5.156, b = 3.364, c = 5.600 Å), and is 8.2 Å thick, with its lowest 57% of atoms held and Ni and Si outermost. In rev-vdW-DF2 it had the lowest surface energy, by only 1 to 3%, of 39 endings of 9 low-index faces that aren't polar, each in its smallest cell, at chemical potentials midway between those of the film's equilibria with its two neighbouring solids. In rev-vdW-DF2's tests of this slab with Cl, CO and an adatom, a finer k-mesh than the energies' moved an energy of adsorption by up to 0.01 eV (0.8%), a wider cell (where the site was the same) by 0.009 eV (0.7%), and more held layers by 0.03 eV (2.3%), where the percentages are of those energies' mean size.", "method": "Plane-wave PAW DFT. rev-vdW-DF2 made the structures and vibrations, from starts that learned potentials proposed, and r²SCAN+rVV10, optB88-vdW and RPBE are single points on those structures. optB88-vdW is close kin to rev-vdW-DF2, so their agreement shows little, and RPBE has no dispersion, so it binds large fragments too weakly. A star marks what is adsorbed. Each fragment is alone in its cell on a clean face, where a film that grows is crowded and rough. Energies are electronic, with no zero-point energy unless they say so. The slab is Ni42Si48, with its lowest 51 atoms held, in a cell of 1.16 nm² by 25 Å, with a dipole correction. Its k-mesh is 2×2 shifted for structures and 3×3 shifted for energies, which are extrapolated from a Gaussian smearing of 0.2 eV. Each energy had a search for lower electronic states. rev-vdW-DF2's also tested for a magnet, and the other methods have spin only where it found one. Free molecules and solids were relaxed in rev-vdW-DF2 too, in cells and meshes of their own, and each method has one cutoff for them and the slab. Atoms count as bonded within 1.22 times the sum of their covalent radii plus 0.1 Å, and hollows of different stacking aren't told apart. Wavenumbers are with the slab held still, so by the reduced mass the stretch of a bond to one of its atoms is too low, by up to about half where that atom is much the lighter.", "search": "The learned potential PET-MAD relaxed 112 starts, which were made by docking it at random sites. It then tried 96 changes to the lowest. Another learned potential relaxed 144 more starts. DFT relaxed 3 of the proposed structures.", "known_errors": ["Against 9 binding energies of H, O and small molecules on Ru, Rh and Ir, derived from measurements, the mean absolute error was 0.33 eV (29% of the mean size) in rev-vdW-DF2, 0.49 (43%) in r²SCAN+rVV10, 0.33 (29%) in optB88-vdW and 0.29 (25%) in RPBE. In rev-vdW-DF2, all of them were too strong. RPBE's error is mostly that of NH₃ and two alkanes, which it binds too weakly or not at all. In rev-vdW-DF2, 7 differences between them of over 0.2 eV (0.61 on average) were 25% off, and 100% had the right sign. So rev-vdW-DF2 missed our pass mark (0.2 eV and 25%, with differences under 50% off and 85% right in sign). Trends between faces are barely tested. No measured case had a halogen, a precursor or a large ligand, or was on Mo or a compound.", "A random 75 early fragments were searched again, about three times as hard and from another seed. In rev-vdW-DF2 that found a state over 0.1 eV lower (3% of a mean formation energy) in 6 of them, by at most 0.8 eV. The larger ones among them had had about 50 to 65 starts on PET-MAD, where later ones have 112."], "first_starts_that_became_something_else_on_PET-MAD": {"cyclo[CH(CH3)CH(N(CH3)2)O]*": 7, "CH3N(CH3)CHC(CH3)O* + H*": 3, "CH3N(CH3)CH2C(CH3)O*": 2}, "formation_energy_eV": {"reaction": "5 CH4(g) + H2O(g) + NH3(g) → CH3N(CH3)CHCH(CH3)O* + 7 H2(g)", "rev-vdW-DF2": 2.69, "r²SCAN+rVV10": 3.0, "optB88-vdW": 2.53, "RPBE": 5.36, "range": "2.83 eV, 83% of their mean size (0.47 eV without RPBE)", "signs": "agree"}, "in_rev-vdW-DF2": {"bonded": "O to 1 Si; C to 1 Si; N to 1 Si", "bonds_to_the_slab_Å": {"O7–Si(s)": [1.67], "C8–Si(s)": [2.0], "N10–Si(s)": [2.06]}, "own_bonds_Å": {"C1–C5": 1.52, "C5–O7": 1.43, "C5–C8": 1.53, "C8–N10": 1.54, "N10–C11": 1.5, "N10–C15": 1.49}, "bader_charge_e": -1.45, "bader_charges_e": {"C1": 0.02, "C5": 0.52, "O7": -1.35, "C8": -0.32, "N10": -1.09, "C11": 0.26, "C15": 0.27}, "work_function_eV": {"clean": 4.92, "with_it": 3.79}, "largest_move_of_a_slab_atom_Å": 0.32, "poses_and_their_eV_above_it_on_the_structures_mesh": [["O to 1 Si; C to 1 Si; N to 1 Si", 0.0], ["O to 1 Si; C to 1 Si; N to 1 Si", 0.02], ["O to 1 Si; C to 1 Ni; N to 1 Si", 0.24]], "structure_Å": "C1 0.00 0.00 2.75; H2 -0.37 0.52 1.85; H3 0.75 0.63 3.24; H4 -0.85 -0.14 3.44; C5 0.63 -1.34 2.41; H6 0.97 -1.79 3.36; O7 1.84 -1.14 1.66; C8 -0.37 -2.31 1.76; H9 -1.26 -2.29 2.41; N10 0.12 -3.78 1.75; C11 1.32 -4.07 2.58; H12 1.59 -5.12 2.42; H13 1.09 -3.91 3.64; H14 2.17 -3.44 2.27; C15 -0.97 -4.65 2.26; H16 -1.92 -4.40 1.77; H17 -1.08 -4.49 3.35; H18 -0.72 -5.70 2.07; Si(s) 2.16 -1.19 0.03; Si(s) -1.04 -1.89 -0.07; Si(s) 0.64 -4.18 -0.21"}, "run_times": ["a search for a fragment's poses with the learned potential PET-MAD (108 atoms): 891 s on 16 vCPUs (AMD EPYC).", "relaxations with a learned potential, and not DFT (108 atoms): 30 s on one shared H100.", "rev-vdW-DF2 relaxation of a slab, 4 runs (90 to 108 atoms): 40 to 96 s each on 16 vCPUs (AMD EPYC).", "rev-vdW-DF2 single point on a slab, with a search for lower electronic states, 3 runs (90 to 108 atoms): 27 to 669 s each on 16 vCPUs (AMD EPYC, Intel Xeon).", "r²SCAN+rVV10 single point on a slab, with a search for lower electronic states, 2 runs (90 to 108 atoms): 126 to 401 s each on 16 vCPUs (AMD EPYC, Intel Xeon).", "optB88-vdW single point on a slab, with a search for lower electronic states, 2 runs (90 to 108 atoms): 44 to 79 s each on 16 vCPUs (AMD EPYC, Intel Xeon).", "RPBE single point on a slab, with a search for lower electronic states, 2 runs (90 to 108 atoms): 29 to 97 s each on 16 vCPUs (AMD EPYC, Intel Xeon).", "rev-vdW-DF2 force constants of an adsorbate by finite differences in the DFT code, 3 runs (108 atoms): 620 to 1,280 s each on 16 vCPUs (AMD EPYC, Intel Xeon)."]}